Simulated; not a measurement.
{"formula": "Sr2InGaS5", "space_group": "Cmc2_1", "property": "lattice thermal conductivity", "of": {"temperature_K": 300}, "method": {"name": "the phonons' Boltzmann equation with three-phonon, four-phonon and isotope scattering, and wave-like tunnelling between branches, on forces from r²SCAN", "program": "The DFT code, phono3py 4.13 and FourPhonon 1.3, with our own scripts for the force constants", "known_error": "In our test of r²SCAN near 300 K on 44 crystals that are bonded in three dimensions, it lay typically 13% above single crystals' measured values and 50% above polycrystals', and one in ten was off by a factor of 2."}, "notes": ["The crystal is taken as perfectly ordered, and any mixing of its elements on one kind of site, as in a solid solution, would usually lower the conductivity, and greatly if their masses differ widely.", "The conductivity is a mean over directions, for the perfect lattice as it is at 0 K, whether or not that survives to this temperature.", "The force constants were fitted to the forces in 78 randomly displaced supercells, with Born charges found by perturbation theory with r²SCAN.", "The strongest bonds set the cubic forces' share, which says little of a loosely held atom.", "The carriers' medians are weighted by the heat that each mode carries, and that of the free path needn't be the product of the other two. These medians follow whichever modes still carry the heat, so more scattering can raise them.", "The carriers' speed along a direction is only its part that way, and the figures that name no direction are of the mean.", "Branches are counted from the lowest at each wavevector.", "The phonons' mesh has 390 wavevectors, and a listed mode's share of the heat is that of all its equivalent wavevectors together. The modes nearest Γ also stand for the longer waves that the mesh misses, so their shares, and those of the lowest frequencies, depend on the mesh. The four-phonon rates are sampled at random, so the lifetime and share of a mode that is scattered mostly that way can be far off.", "Tunnelling between branches is in the conductivity, and is left out of the shares of the heat and of the medians.", "An element's sites are numbered in the order in which the structure lists them.", "Wavevectors q are in the reciprocal axes of the conventional cell. After ≡ comes the shortest equivalent one.", "The remaining notes are on the crystal's structure and ground state.", "The gap in r²SCAN is typically 20 to 30% too narrow, by our tests."], "values": {"conductivity_W_per_m_K": 1.3, "conductivity_by_axis_W_per_m_K": {"a": 2.0, "b": 0.8, "c": 1.1}, "isotopically_pure_conductivity_W_per_m_K": 1.3, "conductivity_in_100_nm_grains_W_per_m_K": 1.1, "conductivity_by_axis_within_one_100_nm_grain_W_per_m_K": {"a": 1.8, "b": 0.6, "c": 0.83}, "frequency_below_which_heat_is_carried_in_100_nm_grains_cm-1": {"50%": 52, "90%": 175}, "percent_of_heat_by_the_lowest_three_branches_in_100_nm_grains": 48, "lattice_thermal_diffusivity_mm2_per_s": 0.8, "isochoric_heat_capacity_MJ_per_m3_K": 1.64, "heat_carriers": {"median_free_path_nm": 13, "median_speed_km_per_s": 2.2, "median_lifetime_ps": 5.6, "percent_of_heat_capacity_that_carries_half_the_heat": 0.84}, "heat_carriers_along_the_best_direction": {"median_speed_km_per_s": 1.6, "median_lifetime_ps": 2.7, "percent_of_heat_capacity_that_carries_half_the_heat": 2.1}, "heat_carriers_along_the_worst_direction": {"median_speed_km_per_s": 2.0, "median_lifetime_ps": 16, "percent_of_heat_capacity_that_carries_half_the_heat": 0.1}, "frequency_below_which_heat_is_carried_cm-1": {"50%": 41, "90%": 148}, "percent_of_heat_by_frequency_cm-1": {"0 to 25": 31, "25 to 50": 28, "50 to 75": 9, "75 to 100": 10, "100 to 125": 9, "125 to 150": 4, "150 to 175": 2, "175 to 200": 1, "200 to 225": 2, "over 225": 4}, "percent_of_heat_by_branch": {"1": 19, "2": 24, "3": 14, "4": 3, "5": 3, "6": 1, "7 to 54": 35}, "modes_that_carry_the_most_heat": [{"branch": 3, "at": "q = (0, 0, 1/5)", "equivalent_wavevectors": 2, "frequency_cm-1": 23, "speed_km_per_s": 4.0, "lifetime_ps": 28, "percent_of_heat": 3.3}, {"branch": 2, "at": "q = (0, 1/3, 0)", "equivalent_wavevectors": 2, "frequency_cm-1": 17, "speed_km_per_s": 2.7, "lifetime_ps": 52, "percent_of_heat": 3.2}, {"branch": 2, "at": "q = (1/13, 0, 1/5)", "equivalent_wavevectors": 4, "frequency_cm-1": 23, "speed_km_per_s": 2.6, "lifetime_ps": 30, "percent_of_heat": 3.0}, {"branch": 2, "at": "q = (1/13, 1/3, 1/5)", "equivalent_wavevectors": 8, "frequency_cm-1": 29, "speed_km_per_s": 2.5, "lifetime_ps": 17, "percent_of_heat": 2.8}, {"branch": 1, "at": "q = (0, 0, 1/5)", "equivalent_wavevectors": 2, "frequency_cm-1": 14, "speed_km_per_s": 2.5, "lifetime_ps": 48, "percent_of_heat": 2.1}, {"branch": 1, "at": "q = (1/13, 0, 0)", "equivalent_wavevectors": 2, "frequency_cm-1": 18, "speed_km_per_s": 2.7, "lifetime_ps": 30, "percent_of_heat": 2.1}, {"branch": 2, "at": "q = (0, 1/3, 1/5)", "equivalent_wavevectors": 4, "frequency_cm-1": 23, "speed_km_per_s": 2.7, "lifetime_ps": 20, "percent_of_heat": 2.0}, {"branch": 2, "at": "q = (0, 0, 1/5)", "equivalent_wavevectors": 2, "frequency_cm-1": 16, "speed_km_per_s": 2.9, "lifetime_ps": 30, "percent_of_heat": 1.8}], "heat_capacity_weighted_anharmonic_linewidth_percent_of_frequency": 3.5, "cubic_forces_at_classical_thermal_displacements_percent_of_harmonic": 19, "four_phonon_percent_of_heat_carrying_phonons_scattering": 20, "tunnelling_percent_of_conductivity": 17}, "structure": {"cell": {"a": 3.868, "b": 18.013, "c": 12.096}, "sites": [["Sr", "4a", 0, 0.1134, 0], ["Sr", "4a", 0, 0.1227, 0.3698], ["In", "4a", 0, 0.2186, 0.6521], ["Ga", "4a", 0, 0.4399, 0.2379], ["S", "4a", 0, 0.0471, 0.6324], ["S", "4a", 0, 0.2854, 0.0081], ["S", "4a", 0, 0.3171, 0.2971], ["S", "4a", 0, 0.3557, 0.6814], ["S", "4a", 0, 0.4979, 0.4005]], "relaxed_in": "r²SCAN", "starting_structure": "a calculated one from the Alexandria database"}, "ground_state": {"method": "r²SCAN", "program": "dft", "energy_above_hull_meV_per_atom": 20, "magnetic_order": "none"}, "notes_on_the_results": {"notes": ["The conductivity would be 30% higher without four-phonon scattering, and 1% lower in the relaxation-time approximation.", "Our own correction for the longest sound waves, which phono3py's mesh samples poorly, gives 12% of the conductivity.", "The grains' walls are taken to scatter every phonon. The conductivity in grains includes 0.22 W/(m K) of tunnelling, which was calculated again with the walls' scattering added to the modes' widths. The values by axis within one grain include tunnelling.", "Tunnelling isn't calculated again for the mean values without four-phonon scattering and with one isotope of each element, but is held at 0.22 W/(m K).", "By the fitted force constants, the lowest optical mode at Γ is 48 cm⁻¹, with 39% of its kinetic energy on In, 26% on S, 20% on Sr (12% on Sr2) and 15% on Ga; and the lowest mode of the waves that double the cell, at q = (1, 0, 1/2) ≡ (0, 1, 1/2), is 32 cm⁻¹, with 42% of its kinetic energy on Sr (21% on Sr2 and 20% on Sr1), 26% on S, 20% on In and 12% on Ga. Under 40 cm⁻¹ the fit can be off by tens of cm⁻¹, and can hide a weak instability. A mode can be low because its atoms are heavy, so these shares needn't show which atom is held most loosely.", "A separate calculation of its harmonic spectrum, by frozen waves, found no imaginary mode at its own wavevectors."]}, "run_times": {"this_property": ["Drawing of randomly displaced supercells: 1 s on 4 vCPUs (AMD EPYC).", "r²SCAN single point, 82 runs: from 8 s (54 atoms, 2×2×2 k-mesh) to 38 s (90 atoms, 12 k-points) on 16 vCPUs (AMD EPYC), summing to 22 min.", "r²SCAN DFPT permittivity and Born charges with their ground state (18 atoms, 40 k-points, further k-points of its own for the field's response): 53 s on 16 vCPUs (AMD EPYC).", "phono3py and FourPhonon, phonon Boltzmann transport with three-phonon scattering and randomly sampled four-phonon processes, after a fit of force constants to given forces (18 atoms, 390 three-phonon q-points): 4.5 min on 16 vCPUs (AMD EPYC).", "Together these used 7.4 vCPU-hours."]}}